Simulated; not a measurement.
{"formula": "AgCNH2S2", "space_group": "I-42d", "property": "relaxed structure and formation energy", "method": {"name": "r²SCAN", "program": "dft", "known_error": "On compounds other than oxides and halides in our tests, it missed measured formation enthalpies by 0.06 eV per atom and volumes by 1.6% on average. Its competing phases and elements may have used any of our builds. Put on one zero, their energies agreed within 0.13 meV per atom in nine of ten, but about one magnetic run in fifty ended in another state."}, "notes": ["A learned potential took the relaxation's first steps, and DFT finished it. No distortion of lower symmetry was looked for, except any that an order of spins or orbitals brings, so the crystal may be unstable against one.", "The hull is built from a list of measured and predicted phases of these elements, in the same method. Most of those were relaxed by a learned potential and then loosely by DFT, which in a few left the potential's cell as it was.", "In our tests the cohesive energies of 22 transition metals missed by 0.4 eV per atom on average, and a compound carries its elements' errors in proportion.", "The formation energy leaves out zero-point energy, which matters with so much hydrogen, and in our tests those of compounds rich in N–H bonds lay 0.06 to 0.19 eV per atom below their measured enthalpies.", "The formation energy is relative to fcc Ag, graphite, N₂ molecules, H₂ molecules and orthorhombic S₈.", "Our list of phases has no other structure of this formula, so none was compared.", "r²SCAN puts Cu's and Ag's filled d levels too high, so such a compound's gap is typically 0.6 to 1.1 eV too narrow, and can close."], "structure": {"cell": {"a": 8.057, "c": 12.046}, "sites": [["Ag", "8c", 0, 0, 0.151], ["C", "8d", 0.369, 0.25, 0.125], ["N", "8d", 0.5327, 0.25, 0.125], ["H", "16e", 0.0975, 0.6558, 0.589], ["S", "16e", 0.1006, 0.734, 0.9509]], "relaxed_in": "r²SCAN", "before_relaxation": {"source": "a calculated one from the Materials Project", "space_group": "I-42d", "cell": {"a": 8.06, "c": 12.603}, "sites": [["Ag", "8c", 0, 0, 0.154], ["C", "8d", 0.3634, 0.25, 0.125], ["N", "8d", 0.5283, 0.25, 0.125], ["H", "16e", 0.0934, 0.6602, 0.5853], ["S", "16e", 0.1023, 0.7384, 0.9502]]}}, "values": {"formation_energy_eV_per_atom": -0.103, "energy_above_hull_meV_per_atom": 76, "cohesive_energy_eV_per_atom": 3.8, "band_gap_eV": 2.18, "gap_is_direct": false, "least_direct_gap_eV": 2.25, "density_g_per_cm3": 3.4, "volume_Å3_per_atom": 13.96, "magnetic_order": "none", "dimensions_of_bonding": 3, "is_polar": false, "nearest_neighbours_Å": {"N–H": 1.02, "C–N": 1.32, "C–S": 1.72, "Ag–S": 2.6}, "neighbours": {"Ag": "6 S (2 at 2.60, 2 at 2.72 and 2 at 3.33 Å) [2 more S at 3.91 Å]", "C": "1 N at 1.32 Å and 2 S at 1.72 Å", "N": "2 H at 1.02 Å (118° apart) and 1 C at 1.32 Å", "H": "1 N at 1.02 Å, facing 1 S at 2.39 Å (N–H···S 165°)", "S": "1 C at 1.72 Å and 3 Ag (1 at 2.60, 1 at 2.72 and 1 at 3.33 Å)"}, "shortest_distances_of_other_pairs_Å": {"Ag–N": 3.38, "Ag–C": 3.53, "Ag–Ag": 3.64}, "lowest_mixture_of_other_formulas": [{"formula": "(NH4)2S5", "space_group": "P2_1/c", "share_of_atoms": 0.536, "formation_energy_eV_per_atom": -0.281, "structure_is_from": "the Materials Project"}, {"formula": "Ag2S", "space_group": "Cmcm", "share_of_atoms": 0.179, "formation_energy_eV_per_atom": -0.125, "structure_is_from": "the Materials Project"}, {"formula": "C", "share_of_atoms": 0.143}, {"formula": "N2", "space_group": "Pa-3", "share_of_atoms": 0.071, "formation_energy_eV_per_atom": -0.016, "structure_is_from": "the Materials Project"}, {"formula": "AgS2", "space_group": "Pa-3", "share_of_atoms": 0.071, "formation_energy_eV_per_atom": -0.08, "structure_is_by_analogy": true}], "energy_above_that_mixture_meV_per_atom": 76}, "notes_on_the_results": {"notes": ["Through its 6 S, Ag shares a face with 1 Ag, edges with 2 Ag, and corners with 4 Ag (Ag–S–Ag 142°) and 6 C. Through its 1 N and 2 S, C shares corners with 6 Ag.", "No moments survive from a start with parallel spins.", "The band gap is indirect, from a point near k = (0.2, 0, 0.2) to a point near k = (0, 0, 0.54). At their nearest, the two edges' k-points lie 0.24 Å⁻¹ apart. The least direct gap lies at a point near k = (0, 0, 0.49). Here k is in the reciprocal axes of the conventional cell."]}, "run_times": {"relaxation_and_ground_state": ["r²SCAN single point, 2 runs (28 atoms): 26 s (3×3×3 k-mesh, spin-polarised) and 29 s (5×5×5 k-mesh) on 4 vCPUs (AMD EPYC).", "r²SCAN relaxation (28 atoms, 3×3×3 k-mesh, 6 steps): 13 s on 16 vCPUs (AMD EPYC).", "r²SCAN single point with band energies, 2 runs (28 atoms, 3×3×3 k-mesh): 12 s (bands at 23 k-points) and 14 s (bands at 37 k-points) on 16 vCPUs (AMD EPYC).", "r²SCAN single point with band energies (28 atoms, 3×3×3 k-mesh, bands at 12 k-points): 20 s on 4 vCPUs (AMD EPYC).", "Together these used 15 vCPU-minutes."]}}